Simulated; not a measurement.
{"formula": "ScV2Ru3", "space_group": "P4/mmm", "property": "optical response and colour of a metal", "method": {"name": "r²SCAN", "program": "dft", "known_error": "In our tests on 21 metals, its reflectance near 633 nm missed the measured one by 4 percentage points in the median, but by 19 to 28 in copper, TiN and AuAl₂, and in an earlier test by 38 in VN."}, "notes": ["The spectrum is that of independent particles, without local fields or spin–orbit coupling. The free electrons' damping isn't calculated, but taken as 0.1 eV. The transitions between bands are smeared by 0.1 eV, and their lifetimes, which would smooth peaks and dips, are left out.", "A reflectance is a flat surface's at normal incidence, and the colour is that of its mirror reflection in daylight. They and ε are means over polarisations. The film is free-standing and has that mean ε, and the sunlight is AM1.5G. The sphere is far smaller than the wavelength, and a value for a range is a mean over photon energy.", "These are the figures of the magnetic order that is given, and can change much with that order. The plasma energy and colour can be far off if the moments are false.", "The lowest plasmon is taken as the first energy at which ε₁ rises through zero with an ε₂ under 2, or under 5 if that zero is sharp. The strongest peak of energy loss can lie far higher. Over 8 eV ε₁ often grazes zero, so the plasmon can be many eV wide, and another zero could have counted. Its energy hasn't been tested against measurement."], "caution": "The crystal's structure or ground state is in some doubt; see the notes after the results.", "structure": {"cell": {"a": 3.035, "c": 9.318}, "sites": [["Sc", "1a", 0, 0, 0], ["V", "2g", 0, 0, 0.3377], ["Ru", "1d", 0.5, 0.5, 0.5], ["Ru", "2h", 0.5, 0.5, 0.1875]], "relaxed_in": "r²SCAN", "starting_structure": "a calculated one from the Alexandria database"}, "values": {"unscreened_plasma_energy_of_free_electrons_eV": 3.71, "least_unscreened_plasma_energy_over_polarisations_eV": 2.43, "polarisation_of_plasmon_and_onset": "across c", "lowest_plasmon_eV": 10.82, "interband_onset_eV": null, "reflectance_percent": {"450 nm": 65, "550 nm": 66, "633 nm": 62, "650 nm": 62}, "permittivity_at_633_nm": {"ε1": 19, "ε2": 45}, "interband_ε2": {"0.5 eV": 64, "0.75 eV": 49, "1 eV": 30, "1.25 eV": 27, "1.5 eV": 31, "2 eV": 46, "3 eV": 28, "5 eV": 13}, "colour_CIELAB": {"L*": 85, "a*": -3, "b*": 1, "C*": 3}, "sunlight_absorbed_by_an_opaque_piece_percent": 38, "daylight_through_a_10_nm_film_percent": 8, "width_of_hyperbolic_range_eV": 0.0, "absorption_of_a_small_sphere_in_water_um2_per_um3": {"400 to 700 nm": 7.0, "700 to 1350 nm": 2.9}, "mean_interband_ε2_from_800_to_2500_nm": 38}, "ground_state": {"method": "r²SCAN", "program": "dft", "energy_above_hull_meV_per_atom": 15, "magnetic_order": "ferromagnetic", "kind_of_order_is_decided_in_this_method": false}, "notes_on_the_results": {"notes": ["The free electrons' plasma energy is 3.71 eV (4.2 across c and 2.4 along c). The plasmon is given for light polarised across c, where the crystal conducts best. That polarisation's ε₁ first rises through zero at 0.93 eV, but with an ε₂ of 32 that is too damped to count as a plasmon. The lowest zero that is sharp, or has little loss, is the plasmon at 10.82 eV.", "Up to 8 eV, the mean ε₂ of the transitions between bands has a local peak of 50 at 2.2 eV. For light polarised across c, the ε₂ of the transitions between bands is already over 1 at 0.3 eV, the lowest energy that is looked at, so no onset is given. A clear window, in which it stays under 1 just above the plasmon, is looked for only where the plasmon lies under 5 eV.", "At 633 nm, depending on the polarisation, it reflects 60% across c and 66% along c, a contrast of 6 points.", "The absorption of a small sphere of it in water has no strong, clear peak between 0.5 and 5 eV, but rises to 37 μm² per μm³ by 5 eV. The sphere's plasmon needs ε₁ near −3.5 and a small ε₂.", "From 0.3 eV, the lowest energy that is looked at, to 0.92 eV, ε₁ is negative for one polarisation and positive for another, and that is the widest of several such stretches. But to count as hyperbolic it has to be larger in size than ε₂ in both, and no such range is 0.05 eV wide. Within that stretch it comes nearest at 0.43 eV, where ε is −59 + 90i across c and 46 + 69i along c.", "The remaining notes are on the crystal's structure and ground state.", "The magnetic order is undecided, since the lowest states are too close to rank with confidence. DFT often gives a metal weak moments that the real one lacks, so this one's may not be real."]}, "run_times": {"this_property": ["r²SCAN single point with independent-particle optics (6 atoms, 1,024 k-points, 104 bands, k·p interpolation between the k-points, spin-polarised): 2.5 min on 4 vCPUs (AMD EPYC)."]}}